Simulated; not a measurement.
{"formula": "K6Si2O7", "space_group": "P2_1/c", "property": "point defect", "of": {"defect": "interstitial H"}, "method": {"name": "HSE06 supercell at one k-point, with the atoms held where r²SCAN left them after a search in PBEsol, and corrected for its size", "program": "VASP 6.6.1, with our DFT code for the band gap and the permittivities, and pydefect 0.10.1 for the correction", "known_error": "Hydrogen's levels were 0.09 eV from measured ones on average in eight semiconductors, though in wide gaps it came out deep where a shallow state is also seen."}, "notes": ["Charges from +1 to −1 were calculated, in a supercell of 60 atoms whose images lie 10.9 Å apart. There, at one mean-value k-point, away from Γ, VASP relaxed eleven defect structures with PBEsol, and then, with r²SCAN, the best at each charge that the defect held. A relaxation stops, often at its first step in the second functional, once it is predicted to gain under 4 meV more in the first or 8 meV in the second, and that gain is counted. One that runs out of steps may have up to 50 meV left. The size correction (after Kumagai and Oba) uses a static permittivity of 6.3 to 7.8 by axis.", "Only its likeliest places were calculated, so a lower one may have been missed. Only the nearest neighbours are listed, so longer bonds may be left out.", "The remaining notes are on the crystal's structure and ground state.", "The gap in r²SCAN is typically 20 to 30% too narrow, by our tests."], "caution": "Some of these results are doubtful; see the notes after them.", "structure": {"cell": {"a": 6.436, "b": 8.87, "c": 10.855, "beta": 124.88}, "sites": [["K", "4e", 0.1028, 0.2179, 0.2224], ["K", "4e", 0.2931, 0.5262, 0.0454], ["K", "4e", 0.4708, 0.149, 0.0857], ["Si", "4e", 0.174, 0.636, 0.6263], ["O", "2a", 0, 0, 0], ["O", "4e", 0.0054, 0.2147, 0.4346], ["O", "4e", 0.2391, 0.5818, 0.7878], ["O", "4e", 0.4279, 0.6589, 0.6287]], "relaxed_in": "r²SCAN", "starting_structure": "a measured one from the Crystallography Open Database"}, "values": {"host_band_gap_eV": 5.25, "stable_charges": [1, -1], "transition_levels": [{"charges": "+1/-1", "above_valence_band_eV": 3.48, "below_conduction_band_eV": 1.77}]}, "ground_state": {"method": "r²SCAN", "program": "our DFT code", "energy_above_hull_meV_per_atom": 0, "magnetic_order": "none"}, "notes_on_the_results": {"notes": ["VASP then ran HSE06 on three of the defect's structures and on the perfect cell, with the atoms held. Those are the states that were stable in r²SCAN or might become so, and the hybrid hasn't tested any other charge. The valence-band top is the perfect cell's highest level, moved by r²SCAN's step from its k-point to the true top, and the gap of 5.3 eV is HSE06's by our DFT code.", "As the Fermi level rises through the gap, the defect's charge goes from +1 to −1. (+1/−1) lies 3.48 eV above the valence-band top and 1.77 eV below the conduction-band bottom. It takes more than one electron at once (negative U), and there the charge 0 lies 0.83 eV higher.", "Counting from the valence-band top, the study from r²SCAN's energies, in the same gap, has (+1/−1) at 3.38 eV.", "At a charge of +1, it has 1 O at 0.98 Å. At a charge of −1, it has 5 K at 2.40 to 2.69 Å and 2 O at 2.90 Å.", "HSE06 often makes so wide a gap too narrow, by a few tenths of an eV or, in the widest, by over 2 eV, so levels may lie further from one edge or both than is given, and one just inside the true gap may be missed."]}, "run_times": {"this_property": ["Our DFT code, r²SCAN single point (30 atoms, 24 k-points): 13 s on 4 vCPUs (AMD EPYC).", "Our DFT code, HSE06 single point (30 atoms, 12 k-points): 91 s on 16 vCPUs (AMD EPYC).", "Our DFT code, r²SCAN single point with band energies (30 atoms, 40 k-points, bands at 4 k-points): 10 s on 16 vCPUs (AMD EPYC).", "Our DFT code, r²SCAN DFPT Γ-point phonons, permittivity and Born charges with their ground state (30 atoms, 24 k-points, further k-points of its own for the field's response): 84 s on 16 vCPUs (AMD EPYC).", "pydefect, finite-size charge corrections, 13 runs: 2 to 3 s each on 4 vCPUs, summing to 27 s.", "Its runs, timed or not, include those on the perfect crystal, and the semilocal search for the defect's structures."]}}